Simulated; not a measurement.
{"formula": "Ca3Ga3TaSi2O14", "space_group": "P321", "property": "relaxed structure and ground state", "method": {"name": "vdW-DF2", "program": "VASP 6.6.1", "in_general": "The crystal is relaxed with density functional theory in VASP, a plane-wave PAW code, using vdW-DF2, a nonlocal van der Waals functional, with spin. DFT starts from a learned potential's guess (PET-MAD or PET-OMat) where that lies near the starting structure, and from the starting structure too where the guess goes far. A few collinear magnetic orders are tried wherever a moment survives, and the relaxation keeps the starting symmetry unless such an order lowers it. All this is at 0 K, for perfectly ordered crystals, without zero-point energy, spin–orbit coupling or a Hubbard U. VASP gives the energies, forces and stresses, and our own optimiser moves the atoms and the cell, with the stress corrected for the finite cutoff."}, "structure": {"cell": {"a": 8.317, "c": 5.075}, "sites": [["Ca", "3e", 0.4214, 0, 0], ["Ga", "3f", 0.7399, 0, 0.5], ["Ta", "1a", 0, 0, 0], ["Si", "2d", "1/3", "2/3", 0.5519], ["O", "2d", "1/3", "2/3", 0.2337], ["O", "6g", 0.0886, 0.2262, 0.2335], ["O", "6g", 0.1542, 0.6728, 0.6919]], "relaxed_in": "vdW-DF2", "starting_structure": "a measured one from the Crystallography Open Database", "before_relaxation": {"space_group": "P321", "cell": {"a": 8.108, "c": 4.985}, "sites": [["Ca", "3e", 0.4241, 0, 0], ["Ga", "3f", 0.7457, 0, 0.5], ["Ta", "1a", 0, 0, 0], ["Si", "2d", "1/3", "2/3", 0.5502], ["O", "2d", "1/3", "2/3", 0.2305], ["O", "6g", 0.0849, 0.225, 0.2367], ["O", "6g", 0.1572, 0.6806, 0.6871]]}}, "values": {"volume_Å3_per_atom": 13.22, "density_g_per_cm3": 4.32, "formation_energy_eV_per_atom": -2.883, "band_gap_eV": 3.66, "least_direct_gap_eV": 3.79, "magnetic_order": "none"}, "measured": ["Measured at an unlisted temperature: a = 8.108 Å and c = 4.985 Å (Zeitschrift für Kristallographie - New Crystal Structures 218, 389, 2003; COD 8100499). The relaxed volume is 7.1% larger. In the measured cell, the relaxed fractional coordinates put every atom within 0.06 Å of its measured place."], "notes_on_the_results": {"notes": ["Relaxed Ca₃Ga₃TaSi₂O₁₄: space group P321, 23 atoms in the primitive cell, 13.22 Å³ per atom, 4.32 g/cm³", "Neighbours: Ca has 8 O (4 at 2.40, 2 at 2.76 and 2 at 2.96 Å). Ga has 4 O (2 at 1.88 and 2 at 1.90 Å) [GaO₄ tetrahedron, angles 102 to 126°]. Ta has 6 O at 2.02 Å [TaO₆ octahedron, angles 83 to 99°]. Si has 4 O (1 at 1.61 and 3 at 1.67 Å) [SiO₄ tetrahedron, angles 103 to 115°]. O1 has 1 Si at 1.61 Å and 3 Ca at 2.76 Å. O2 has 1 Ga at 1.88 Å, 1 Ta at 2.02 Å (Ga–O–Ta 117°) and 1 Ca at 2.40 Å. O3 has 1 Si at 1.67 Å, 1 Ga at 1.90 Å (Si–O–Ga 122°) and 2 Ca at 2.40 and 2.96 Å. The shortest Ga–Si distance is 3.13 Å, Ga–Ta 3.33 Å, Ca–Si 3.37 Å, Ca–Ta 3.51 Å, Ca–Ga 3.67 Å and Ga–Ga 3.75 Å.", "Formation energy: −2.883 eV per atom, from fcc Ca (space group Fm-3m), α-Ga (space group Cmce), bcc Ta (space group Im-3m), Si (space group Fd-3m) and O₂ molecules.", "Magnetism: no moments survive from a start with parallel spins.", "Band gap (vdW-DF2): 3.66 eV, indirect, from a point near k = (0, 0, 0.33) to Γ. The least direct gap is 3.79 eV, at Γ. Here k is in the reciprocal axes of the conventional cell."]}, "run_times": {"this_calculation": ["The learned potential PET-MAD, first guess at the structure, which DFT may not use (23 atoms): 10 s on 4 vCPUs (AMD EPYC).", "VASP, vdW-DF2 single point, 2 runs (23 atoms): 79 s (72 k-points) and 2.0 min (18 k-points, spin-polarised, light settings) on 32 vCPUs (AMD EPYC).", "The learned potential PET-OMat, finite-difference Hessian to precondition DFT's relaxation (23 atoms): 11 s on 4 vCPUs (AMD EPYC).", "VASP, vdW-DF2 relaxation (23 atoms, 18 k-points, 4 steps): 3.6 min on 32 vCPUs (AMD EPYC).", "VASP, vdW-DF2 single point with band energies (23 atoms, 36 k-points, bands at 79 k-points): 4.1 min on 32 vCPUs (AMD EPYC).", "Together these used 5.9 vCPU-hours."]}}